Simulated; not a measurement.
{"formula": "Ga12Al6Sn", "space_group": "R-3m", "property": "plasma frequency and Fermi velocity", "method": {"name": "r²SCAN", "program": "The DFT code and BoltzTraP2 26.3.1", "known_error": "In our tests on 28 metals, its plasma frequencies missed the measured ones by 13% in the median and were mostly too high, most of all in the magnets Fe and FeSn, at 1.7 and 2.6 times the measured."}, "notes": ["BoltzTraP2 interpolated the bands from 3588 irreducible k-points. The sums over the Fermi surface are at 300 K, without spin–orbit coupling. The plasma frequency is Drude's, unscreened. All electrons are taken to have one mean free path λ, which isn't calculated. Correlations that make electrons heavier are left out.", "The remaining notes are on the crystal's structure and ground state.", "r²SCAN puts grey tin, the reference for Sn, about 0.1 eV per atom too far below white tin, the metal (against the real difference in Mehl et al., arXiv:2010.07168). So a metal's formation energy can be about 0.1 eV too high for each Sn atom, as our fit to measured intermetallics also finds, with a wide scatter. That changes its energy above the hull only where elemental Sn is a competing phase."], "structure": {"cell": {"a": 12.286, "c": 8.132}, "sites": [["Ga", "18f", 0.383, 0, 0], ["Ga", "18h", 0.0911, 0.9089, 0.7511], ["Al", "18h", 0.1243, 0.8757, 0.0721], ["Sn", "3b", 0, 0, 0.5]], "relaxed_in": "r²SCAN", "starting_structure": "a calculated one from the Alexandria database"}, "values": {"plasma_frequency_eV": 6.2, "rms_fermi_velocity_1e5_m_per_s": 9.18, "resistivity_times_mean_free_path_1e-16_ohm_m2": 12.4, "lowest_plasma_frequency_eV": 6.13, "highest_plasma_frequency_eV": 6.34, "resistivity_times_mean_free_path_along_best_axis_1e-16_ohm_m2": 11.8, "resistivity_times_mean_free_path_along_worst_axis_1e-16_ohm_m2": 12.6}, "ground_state": {"method": "r²SCAN", "program": "dft", "energy_above_hull_meV_per_atom": 85, "magnetic_order": "none"}, "notes_on_the_results": {"notes": ["The plasma frequency is 6.13 eV in the ab plane and 6.34 along c, with a root mean square of 6.20. On their own k-mesh, these sums have 0.33 states per eV and atom at the Fermi level.", "The resistivity times λ is 12.6 × 10⁻¹⁶ Ω m² in the ab plane and 11.8 along c, with a harmonic mean of 12.4."]}, "run_times": {"this_property": ["r²SCAN single point with band energies, 13 runs (19 atoms, 175 k-points): from 11 s (bands at 85 k-points) to 3.8 min (bands at 1,313 k-points) on 16 vCPUs, summing to 16 min.", "BoltzTraP2, band interpolation and Boltzmann transport, 5 runs (19 atoms): from 8 s (10 bands, 32 irreducible k-points) to 21 s (11 bands, 1,313 irreducible k-points) on 4 vCPUs (Intel Xeon), summing to 61 s.", "BoltzTraP2, band interpolation and Boltzmann transport (19 atoms, 11 bands, 3,588 irreducible k-points): 61 s on 32 vCPUs (Intel Xeon).", "Together these used 4.9 vCPU-hours."]}}